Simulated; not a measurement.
{"formula": "InGaSnO5", "space_group": "P2/m", "property": "effective masses", "method": {"name": "r²SCAN without spin–orbit coupling or phonons, as the bare bands' conductivity masses, averaged over each edge's carriers at 300 K", "program": "The DFT code and BoltzTraP2 26.3.1", "known_error": "We have no test on bands as narrow as its holes', whose masses depend strongly on the functional, and whose real carriers often hop as small polarons, while in our tests the electrons' masses of 12 semiconductors were 8% off HSE06's."}, "notes": ["A carrier's mass is the harmonic mean over directions.", "The distance to the next band is the least at one k-point, among the states within 0.1 eV of the edge.", "The remaining notes are on the crystal's structure and ground state.", "The gap of an oxide of Zn, Cd, In or tetravalent Sn in r²SCAN is often half the real one."], "values": {"electron_mass_mₑ": 0.26, "electron_masses_by_direction_mₑ": {"along b": 0.23, "at 3° from [101]": 0.27, "at 2° from [10−1]": 0.28}, "electron_density_of_states_mass_mₑ": 0.25, "effective_density_of_conduction_states_at_300_K_per_cm3": 3.2e+18, "conduction_bottom_at": "Γ", "distance_to_the_next_conduction_band_eV": 1.85, "hole_mass_mₑ": 11, "hole_masses_by_direction_mₑ": {"along b": 6.4, "at 12° from the normal to the bc plane": 14, "at 12° from c": 27}, "hole_density_of_states_mass_mₑ": 12, "effective_density_of_valence_states_at_300_K_per_cm3": 1.1e+21, "valence_top_at": "Γ", "distance_to_the_next_valence_band_eV": 0.0}, "structure": {"cell": {"a": 10.911, "b": 3.216, "c": 11.845, "beta": 99.16}, "sites": [["In", "2m", 0.3819, 0, 0.3299], ["In", "2n", 0.3031, 0.5, 0.0766], ["Ga", "2m", 0.4008, 0, 0.8483], ["Ga", "2n", 0.0853, 0.5, 0.2645], ["Sn", "1a", 0, 0, 0], ["Sn", "1c", 0, 0, 0.5], ["Sn", "2n", 0.3095, 0.5, 0.5926], ["O", "2m", 0.0482, 0, 0.334], ["O", "2m", 0.1852, 0, 0.0271], ["O", "2m", 0.3012, 0, 0.706], ["O", "2m", 0.3091, 0, 0.4845], ["O", "2m", 0.4273, 0, 0.1503], ["O", "2n", 0.0035, 0.5, 0.1156], ["O", "2n", 0.1156, 0.5, 0.548], ["O", "2n", 0.2538, 0.5, 0.2567], ["O", "2n", 0.3721, 0.5, 0.9164], ["O", "2n", 0.4953, 0.5, 0.636]], "relaxed_in": "r²SCAN", "starting_structure": "a calculated one from the Materials Project"}, "ground_state": {"method": "r²SCAN", "program": "dft", "energy_above_hull_meV_per_atom": 15, "magnetic_order": "none"}, "run_times": {"this_property": ["r²SCAN single point with band energies, 6 runs (32 atoms, 24 k-points): from 17 s (bands at 44 k-points) to 55 s (bands at 320 k-points) on 16 vCPUs (AMD EPYC), summing to 3.3 min.", "r²SCAN single point with band energies (32 atoms, 24 k-points, bands at 1 k-point): 22 s on 4 vCPUs (AMD EPYC).", "BoltzTraP2, band interpolation and Boltzmann transport (32 atoms, 11 bands, 451 irreducible k-points): 14 s on 4 vCPUs (AMD EPYC).", "Together these used 55 vCPU-minutes."]}}